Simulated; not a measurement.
{"formula": "Ba7SeS5", "space_group": "Cmcm", "property": "band gap", "method": {"name": "HSE06, without phonons or spin–orbit coupling", "program": "dft", "known_error": "In our tests HSE06 left no gap in two magnets that are measured to have one of about 1 eV or more."}, "notes": ["The calculation keeps the crystal's symmetry, so it could miss a gap that needs orbitals or charges to order, or atoms to pair."], "structure": {"cell": {"a": 4.511, "b": 14.859, "c": 26.689}, "sites": [["Ba", "4c", 0, 0.4589, 0.25], ["Ba", "8f", 0, 0.088, 0.605], ["Ba", "8f", 0, 0.1794, 0.1763], ["Ba", "8f", 0, 0.3627, 0.5351], ["Se", "4c", 0, 0.7932, 0.25], ["S", "4a", 0, 0, 0], ["S", "8f", 0, 0.2736, 0.0741], ["S", "8f", 0, 0.4548, 0.6436]], "relaxed_in": "r²SCAN+rVV10", "starting_structure": "a calculated one from the Alexandria database"}, "values": {"band_gap_eV": 0.0}, "ground_state": {"method": "r²SCAN+rVV10", "program": "dft", "energy_above_hull_meV_per_atom": 50, "band_gap_eV": 0.0, "magnetic_order": "antiferromagnetic"}, "notes_on_the_results": {"notes": ["The remaining notes are on the crystal's structure and ground state.", "Each spin is spread over several atoms or lies between them. The spin density's absolute value adds up to 0.88 μB per formula unit, and the moments within atomic spheres, without their signs, to 0.09. The state that counts as parallel spins has a net moment of 0.95 μB per formula unit. DFT often gives a metal weak moments that the real one lacks, so this one's may not be real."]}, "run_times": {"this_property": ["HSE06 single point with band energies (52 atoms, 6 k-points, bands at 3 k-points, spin-polarised): 43 min on 32 vCPUs (Intel Xeon)."]}}